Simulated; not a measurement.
{"formula": "Rb2TlBr5", "space_group": "I4mm", "property": "relaxed structure and formation energy", "method": {"name": "r²SCAN+rVV10", "program": "dft"}, "notes": ["A learned potential took the relaxation's first steps, and DFT finished it. No distortion of lower symmetry was looked for, except any that an order of spins or orbitals brings, so the crystal may be unstable against one.", "The values with spin–orbit coupling rest on a further run, with no atom moved. All the others leave it out.", "The hull is built from a list of measured and predicted phases of these elements, in the same method. Most of those were relaxed by a learned potential and then loosely by DFT, which in a few left the potential's cell as it was.", "Without spin–orbit coupling, which lowers free atoms of Tl, Pb, Bi and Po, the cohesive energy is too high.", "A label such as Br1 counts that element's sites, in the structure's order.", "The formation energy is relative to bcc Rb, hcp Tl and solid Br₂.", "The gap of a halide in r²SCAN+rVV10 is typically 25 to 35% too narrow, by our tests."], "values": {"formation_energy_eV_per_atom": -1.286, "energy_above_hull_meV_per_atom": 46, "cohesive_energy_eV_per_atom": 2.71, "band_gap_eV": 1.51, "gap_is_direct": false, "least_direct_gap_eV": 1.73, "density_g_per_cm3": 4.2, "volume_Å3_per_atom": 38.33, "magnetic_order": "none", "formation_energy_with_spin_orbit_eV_per_atom": -1.279, "band_gap_with_spin_orbit_eV": 1.48, "least_direct_gap_with_spin_orbit_eV": 1.62, "dimensions_of_bonding": 3, "is_polar": true, "nearest_neighbours_Å": {"Tl–Br": 2.59, "Rb–Br": 3.66}, "neighbours": {"Rb": "10 Br (4 at 3.66, 4 at 3.76 and 2 at 4.07 Å)", "Tl": "5 Br (1 at 2.59 and 4 at 2.70 Å) [TlBr₅ square pyramid]", "Br1": "1 Tl at 2.59 Å and 4 Rb at 4.07 Å", "Br2": "1 Tl at 2.70 Å and 4 Rb (2 at 3.66 and 2 at 3.76 Å)"}, "lowest_mixture_of_other_formulas": [{"formula": "Rb3Tl2Br9", "space_group": "P2_1/c", "share_of_atoms": 0.583, "formation_energy_eV_per_atom": -1.229, "structure_is_by_analogy": true}, {"formula": "Rb3TlBr6", "space_group": "Pnma", "share_of_atoms": 0.417, "formation_energy_eV_per_atom": -1.476, "structure_is_by_analogy": true}], "energy_above_that_mixture_meV_per_atom": 46}, "structure": {"cell": {"a": 8.034, "c": 9.5}, "sites": [["Rb", "4b", 0, 0.5, 0], ["Tl", "2a", 0, 0, 0.2061], ["Br", "2a", 0, 0, 0.933], ["Br", "8c", 0.234, 0.234, 0.2582]], "relaxed_in": "r²SCAN+rVV10", "before_relaxation": {"source": "a calculated one from the Alexandria database", "space_group": "I4mm", "cell": {"a": 8.288, "c": 9.787}, "sites": [["Rb", "4b", 0, 0.5, 0], ["Tl", "2a", 0, 0, 0.2093], ["Br", "2a", 0, 0, 0.9396], ["Br", "8c", 0.2296, 0.2296, 0.2658]]}}, "notes_on_the_results": {"notes": ["Another structure of this formula, one built by analogy with a form of Cs₂TlBr₅, in space group Pnma, lies 40 meV per atom below the crystal. That structure has a formation energy of −1.326 eV per atom and 35.4 Å³ per atom, and is listed with 64 atoms in its primitive cell. On its own mesh of k-points, that structure's gap is 1.5 eV in r²SCAN+rVV10.", "The relaxed crystal is itself among the listed phases, one from Alexandria.", "No moments survive from a start with parallel spins.", "The band gap is indirect, from a point near k = (0.34, 0, 0) to Γ. At their nearest, the two edges' k-points lie 0.27 Å⁻¹ apart. The least direct gap lies at a point near k = (0.08, 0, 0). Here k is in the reciprocal axes of the conventional cell."], "on_the_method": {"known_error": "On compounds with a large volume per atom in our tests, it missed measured formation enthalpies by 0.06 eV per atom and volumes by 1.7% on average. Its competing phases and elements may have used any of our builds. Put on one zero, their energies agreed within 0.13 meV per atom in nine of ten, but about one magnetic run in fifty ended in another state."}}, "run_times": {"relaxation_and_ground_state": ["The learned potential PET-MAD, first guess at the structure, which DFT may not use (8 atoms): 8 s on 4 vCPUs (Intel Xeon).", "r²SCAN+rVV10 single point, 2 runs (8 atoms, 3×3×3 k-mesh): 9 s and 16 s (spin-polarised) on 4 vCPUs (Intel Xeon).", "r²SCAN+rVV10 relaxation (8 atoms, 3×3×3 k-mesh, 6 steps): 14 s on 4 vCPUs (Intel Xeon).", "r²SCAN+rVV10 relaxation (8 atoms, 5×5×5 k-mesh, 5 steps): 12 s on 16 vCPUs (Intel Xeon).", "r²SCAN+rVV10 single point with band energies, 3 runs (8 atoms, 3×3×3 k-mesh): from 11 s (bands at 36 k-points) to 23 s (bands at 39 k-points) on 4 vCPUs (Intel Xeon), summing to 49 s.", "r²SCAN+rVV10+SOC single point with band energies (8 atoms, 3×3×3 k-mesh, bands at 12 k-points): 4 s on 16 vCPUs (AMD EPYC).", "Together these used 11 vCPU-minutes."]}}